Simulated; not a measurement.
{"material": "amorphous SiO₂/largely crystalline HfO₂ with an oxide layer of V, at 10.9×10¹⁴ cations/cm²", "family": "thinner and thicker dipole layers between amorphous silica and largely crystalline hafnia", "design": {"dopant": "V", "codopant": null, "share": 50, "cations": 12}, "added_cations_1e14_per_cm2": {"V": 10.88}, "method": "Learned potentials made this structure. NEP89 quenched the two films, and PET-MAD relaxed them, and then, with every mass set to 25 u, melted the middle of the stack at 5000 K, held it at 3200 K for 4.5 ps, cooled it to 1400 K in 9 ps and then to 100 K, and relaxed it. r²SCAN at 500 eV (PAW, Γ point, dipole correction) then relaxed it for up to 12 steps, towards 0.12 eV/Å. Atoms tagged 0 stayed where the potentials put them, and those tagged 2 moved as one body. The undoped stacks' and crystalline oxides' values were calculated beforehand in the DFT code, with the same PAW files. A threshold shift is the vacuum step of a blank, which is the same stack with a layer of HfO₂, less this stack's. Each film's order is measured by the strongest Bragg peak of its outermost 12 cations, which is 1 in a perfect crystal. With only that many atoms, even a glass has a sizeable peak by chance. They are mostly atoms that are held during the melt, so either film can be less ordered nearer the layer. A cell counts only if a chain of bonds to oxygen joins the silica to the hafnia. By our own rule, a bond is within 1.25 times the sum of two covalent radii, or 3.1 Å for Ag, Cd, Hg, Tl, Pb, Bi and Po. This test wasn't applied to the blank's cells, or to those of the check against measurements. The blank's layer has as many cations as this one. What HSE06 adds to the blank is taken from a blank with eight.", "check_against_measurements": "At this dose the method failed its check. With La, Al and Y, mean shifts from the blank were 0.37 V off, where predicting no shift gives 0.29, though the three came out in the measured order. From the stack with no layer, which wasn't the check's zero, they were 0.20 V off. The measured values were interpolated or scaled from other doses, and the other elements and quantities are unchecked at this one. No measured shift was compared for V.", "limits": "There is no silicon channel, gate metal or fixed charge, and the layer was put at the interface by hand. The potentials have no explicit long-range electrostatics. PET-MAD's energies favour large dipoles more than r²SCAN's do, so it probably exaggerates differences between layers. The slab's free faces can set its gap. The melt's height is fixed by an assumed volume for each oxide, which the added thickness mostly repeats.", "zero_of_the_shifts": "The blank only adds HfO₂ to HfO₂, which should shift nothing, yet its vacuum step lies 0.41 ± 0.05 V from that of the stack with no layer, for an unknown cause. So the zero of these shifts is unsure by about that much, and those from the blank were mostly more negative than the measured ones.", "threshold_shift_of_all_cells_V": {"mean": -0.652, "standard_error": 0.079, "cells": 111, "mean_from_the_stack_with_no_layer": -0.259}, "r2SCAN": {"vacuum_step_hafnia_less_silica_eV": -0.236, "slab_gap_eV": 1.628, "highest_filled_state_shares": {"O": 0.95, "Si": 0.0, "Hf": 0.05, "V": 0.0}, "lowest_empty_state_shares": {"O": 0.23, "Si": 0.0, "Hf": 0.01, "V": 0.76}, "threshold_shift_V": -1.232, "largest_force_left_eV_per_angstrom": 0.11, "dopants": {"V": {"effective_coordination_number": 3.66, "oxygen_bond_angstrom": 1.707, "share_of_its_oxygens_on_Si": 0.22, "share_of_its_oxygens_on_Hf": 0.24}}, "strongest_Bragg_peak_of_the_outermost": {"Hf": 1.0, "Si": 0.56}, "fewest_bonds_to_cut_to_part_the_films": 2, "Si_O_Si_bridges": 44, "oxygens_on_one_Si": 8, "O_O_bonds": 0}, "structure_from_the_learned_potentials": {"cell_angstrom": [10.5, 10.5, 32.0], "elements": "O O Si O O O O O O O Si O O O Si Si O O Si Si O O Si Si O O Si O Si Si O Si Si Si Si Si O Si Si O Si O Si O O O O O Si O O O O O O Si O O O O O O O Si O O Si O O O O O O Hf Hf Hf O O O Hf O O O O O Hf O O O Hf Hf Hf O O O Hf O O O O O Hf O O O O O O O Hf O O O O Hf O Hf O O Hf Hf O O O Hf O O O O O Hf O Hf Hf Hf Hf O Hf O O O Hf O Hf O O O O O V O O O O O O O V O O O V O V O V O O O V V V O O O O O V V O O O O O V V", "tags": "101000101101001011110110100000111000111111111010111100001000001000010111221122212111221111121222212112122121221211111212211122222221111211122221111111111111111111111111111111111111111111", "positions_angstrom": [[8.606, 8.76, 10.194], [10.096, 2.97, 6.226], [1.064, 9.607, 12.725], [10.276, 7.886, 8.349], [8.275, 9.634, 7.706], [0.673, 5.413, 7.468], [8.295, 4.62, 10.6], [6.567, 9.819, 5.561], [0.449, 5.044, 10.489], [0.839, 0.689, 12.379], [7.968, 6.648, 6.575], [0.645, 2.836, 18.356], [10.433, 0.871, 7.77], [6.603, 4.826, 8.567], [4.848, 6.613, 11.794], [10.237, 1.318, 6.216], [5.301, 2.566, 13.139], [9.497, 2.091, 13.648], [5.991, 9.504, 12.526], [2.058, 5.42, 10.913], [8.426, 7.992, 5.719], [3.752, 2.02, 11.183], [4.338, 2.391, 14.421], [3.906, 7.888, 8.125], [1.449, 7.035, 10.017], [9.047, 0.356, 5.591], [1.273, 0.52, 8.601], [5.052, 3.951, 6.745], [8.095, 9.594, 6.093], [8.754, 8.41, 8.658], [6.187, 3.071, 10.733], [2.216, 8.584, 10.243], [3.123, 2.663, 9.842], [2.573, 0.771, 6.062], [4.541, 2.48, 7.196], [5.128, 10.182, 6.226], [2.226, 8.907, 11.819], [9.959, 1.538, 12.186], [8.814, 9.393, 11.664], [10.165, 8.849, 12.374], [6.724, 4.556, 10.206], [3.445, 6.406, 11.027], [5.322, 1.994, 11.625], [2.766, 4.223, 10.006], [3.609, 3.768, 14.808], [2.347, 10.496, 7.497], [4.169, 9.111, 21.244], [4.578, 6.407, 7.976], [9.75, 4.012, 10.23], [10.093, 2.706, 11.106], [5.992, 5.779, 10.994], [8.872, 0.506, 11.572], [7.896, 7.128, 8.144], [5.435, 1.147, 6.908], [3.135, 2.264, 6.4], [9.962, 4.317, 7.188], [7.527, 9.015, 12.523], [4.354, 2.448, 8.803], [2.32, 7.533, 7.886], [6.473, 6.124, 6.218], [8.878, 5.3, 6.465], [1.109, 0.936, 5.381], [3.711, 8.632, 9.57], [0.96, 6.769, 8.361], [9.624, 3.639, 8.635], [4.681, 8.892, 7.111], [5.628, 5.337, 7.368], [1.811, 1.842, 9.355], [3.78, 10.468, 5.302], [1.512, 0.798, 16.305], [1.537, 9.457, 14.264], [1.224, 9.759, 9.638], [5.668, 5.603, 24.687], [6.922, 2.101, 26.269], [8.475, 3.801, 21.324], [5.926, 2.138, 22.588], [8.391, 5.605, 24.874], [5.668, 2.102, 24.687], [5.63, 0.352, 26.644], [3.182, 7.286, 21.393], [5.629, 7.358, 26.643], [2.01, 5.532, 21.05], [1.764, 7.369, 22.846], [9.359, 1.436, 17.024], [0.376, 3.854, 26.635], [9.507, 7.353, 25.162], [7.45, 7.595, 16.526], [9.733, 7.259, 22.976], [9.745, 3.803, 22.974], [3.28, 0.522, 21.211], [8.435, 0.406, 21.381], [6.925, 9.1, 26.269], [10.118, 5.132, 17.58], [3.143, 2.104, 24.883], [5.671, 9.098, 24.685], [9.505, 3.853, 25.161], [0.376, 0.353, 26.636], [5.437, 0.73, 19.058], [8.392, 9.102, 24.875], [7.034, 0.328, 22.87], [7.059, 3.87, 22.868], [4.255, 7.356, 25.173], [0.192, 0.203, 19.046], [8.072, 7.351, 26.692], [2.817, 3.853, 26.695], [4.502, 0.494, 22.961], [5.629, 3.856, 26.644], [9.78, 5.515, 21.015], [8.07, 3.853, 26.687], [1.668, 9.102, 26.269], [1.763, 3.843, 22.91], [0.375, 7.353, 26.636], [1.489, 8.538, 20.628], [9.784, 2.034, 21.034], [5.99, 5.662, 22.577], [5.354, 1.777, 15.556], [0.666, 2.072, 22.524], [0.419, 5.597, 24.679], [8.109, 7.492, 19.124], [1.669, 5.601, 26.267], [6.924, 5.603, 26.268], [4.546, 7.41, 23.09], [6.773, 9.612, 20.71], [4.577, 2.219, 20.87], [9.506, 0.354, 25.163], [3.14, 9.106, 24.883], [2.816, 0.354, 26.698], [3.141, 5.605, 24.881], [0.415, 2.101, 24.681], [8.072, 0.352, 26.69], [4.257, 0.354, 25.174], [9.782, 0.357, 23.024], [8.535, 7.132, 21.076], [0.468, 8.995, 22.502], [5.74, 9.153, 22.552], [4.257, 3.856, 25.172], [5.872, 8.598, 18.45], [3.221, 3.938, 21.447], [0.561, 3.602, 15.612], [0.418, 9.098, 24.681], [8.389, 2.102, 24.875], [1.67, 2.103, 26.267], [2.815, 7.353, 26.696], [0.627, 5.569, 22.558], [2.86, 10.46, 19.309], [5.784, 0.407, 11.67], [8.63, 3.19, 19.0], [3.943, 9.956, 16.245], [7.271, 5.447, 20.951], [4.795, 2.532, 18.866], [3.396, 7.004, 19.266], [9.429, 4.762, 13.82], [4.511, 3.757, 23.032], [4.617, 5.954, 13.274], [4.097, 4.208, 19.345], [5.693, 9.85, 14.097], [6.685, 10.333, 16.796], [9.514, 3.5, 14.743], [9.389, 9.065, 21.184], [2.376, 5.107, 17.433], [8.175, 3.647, 15.942], [6.632, 10.082, 19.016], [2.097, 2.232, 21.042], [6.872, 7.18, 17.925], [5.177, 8.204, 11.984], [3.124, 5.254, 13.906], [7.007, 7.504, 22.412], [6.14, 3.016, 17.854], [4.495, 5.674, 21.327], [7.716, 3.776, 17.641], [0.854, 4.189, 17.272], [3.763, 5.695, 18.347], [8.179, 0.448, 19.153], [7.366, 5.306, 18.017], [5.133, 6.152, 17.508], [2.467, 6.286, 14.89], [1.578, 8.667, 17.707], [9.78, 1.607, 18.533], [1.486, 9.482, 19.071], [2.026, 5.021, 12.525], [7.26, 2.138, 21.072], [3.651, 2.157, 17.866], [1.727, 0.177, 22.448], [3.212, 1.209, 14.246], [5.5, 0.036, 15.707], [2.469, 0.027, 15.336]]}, "structure_after_r2SCAN": {"cell_angstrom": [10.5, 10.5, 32.0], "elements": "O O Si O O O O O O O Si O O O Si Si O O Si Si O O Si Si O O Si O Si Si O Si Si Si Si Si O Si Si O Si O Si O O O O O Si O O O O O O Si O O O O O O O Si O O Si O O O O O O Hf Hf Hf O O O Hf O O O O O Hf O O O Hf Hf Hf O O O Hf O O O O O Hf O O O O O O O Hf O O O O Hf O Hf O O Hf Hf O O O Hf O O O O O Hf O Hf Hf Hf Hf O Hf O O O Hf O Hf O O O O O V O O O O O O O V O O O V O V O V O O O V V V O O O O O V V O O O O O V V", "tags": "101000101101001011110110100000111000111111111010111100001000001000010111221122212111221111121222212112122121221211111212211122222221111211122221111111111111111111111111111111111111111111", "positions_angstrom": [[8.545, 8.723, 10.194], [10.096, 2.97, 6.226], [1.022, 9.608, 12.699], [10.276, 7.886, 8.349], [8.275, 9.634, 7.706], [0.673, 5.413, 7.468], [8.29, 4.613, 10.597], [6.567, 9.819, 5.561], [0.447, 5.06, 10.453], [0.8, 0.693, 12.375], [7.968, 6.648, 6.575], [0.344, 2.69, 18.358], [10.433, 0.871, 7.77], [6.603, 4.826, 8.567], [4.843, 6.616, 11.767], [10.237, 1.318, 6.216], [5.248, 2.532, 13.142], [9.358, 2.033, 13.6], [5.956, 9.517, 12.492], [2.058, 5.443, 10.894], [8.426, 7.992, 5.719], [3.728, 2.025, 11.175], [4.262, 2.372, 14.412], [3.906, 7.888, 8.125], [1.444, 7.047, 10.018], [9.047, 0.356, 5.591], [1.273, 0.52, 8.601], [5.052, 3.951, 6.745], [8.095, 9.594, 6.093], [8.754, 8.41, 8.658], [6.171, 3.075, 10.741], [2.212, 8.594, 10.239], [3.115, 2.67, 9.833], [2.573, 0.771, 6.062], [4.541, 2.48, 7.196], [5.128, 10.182, 6.226], [2.212, 8.921, 11.814], [9.915, 1.532, 12.159], [8.778, 9.4, 11.64], [10.134, 8.847, 12.33], [6.72, 4.55, 10.205], [3.457, 6.421, 10.968], [5.297, 1.992, 11.619], [2.759, 4.229, 9.998], [3.569, 3.776, 14.779], [2.347, 10.496, 7.497], [3.799, 8.905, 21.212], [4.578, 6.407, 7.976], [9.747, 4.02, 10.228], [10.106, 2.732, 11.123], [5.992, 5.77, 10.993], [8.877, 0.503, 11.462], [7.896, 7.128, 8.144], [5.435, 1.147, 6.908], [3.135, 2.264, 6.4], [9.962, 4.317, 7.188], [7.51, 9.085, 12.557], [4.354, 2.448, 8.803], [2.32, 7.533, 7.886], [6.473, 6.124, 6.218], [8.878, 5.3, 6.465], [1.109, 0.936, 5.381], [3.702, 8.653, 9.558], [0.96, 6.769, 8.361], [9.624, 3.639, 8.635], [4.681, 8.892, 7.111], [5.628, 5.337, 7.368], [1.804, 1.851, 9.34], [3.78, 10.468, 5.302], [1.359, 0.738, 16.3], [1.458, 9.436, 14.243], [1.215, 9.761, 9.634], [5.264, 5.398, 24.65], [6.519, 1.896, 26.232], [8.082, 3.613, 21.288], [5.542, 1.938, 22.559], [7.987, 5.4, 24.837], [5.265, 1.897, 24.65], [5.227, 0.147, 26.607], [2.8, 7.083, 21.37], [5.225, 7.153, 26.606], [1.624, 5.332, 21.017], [1.369, 7.178, 22.801], [9.094, 1.276, 17.029], [-0.028, 3.649, 26.598], [9.104, 7.148, 25.125], [7.195, 7.421, 16.45], [9.334, 7.056, 22.926], [9.352, 3.588, 22.923], [2.884, 0.302, 21.202], [8.061, 0.215, 21.345], [6.521, 8.895, 26.232], [9.959, 5.071, 17.613], [2.74, 1.899, 24.846], [5.268, 8.893, 24.648], [9.102, 3.648, 25.124], [-0.027, 0.148, 26.599], [5.179, 0.589, 18.914], [7.989, 8.897, 24.838], [6.646, 0.123, 22.828], [6.666, 3.679, 22.826], [3.851, 7.151, 25.136], [-0.078, 0.037, 19.005], [7.669, 7.146, 26.655], [2.414, 3.648, 26.658], [4.106, 0.298, 22.918], [5.226, 3.651, 26.607], [9.395, 5.32, 20.974], [7.666, 3.648, 26.65], [1.264, 8.897, 26.232], [1.372, 3.65, 22.879], [-0.028, 7.148, 26.599], [1.146, 8.374, 20.578], [9.419, 1.828, 20.96], [5.604, 5.475, 22.552], [5.257, 1.735, 15.551], [0.272, 1.875, 22.494], [0.015, 5.392, 24.642], [7.766, 7.354, 19.088], [1.265, 5.396, 26.23], [6.521, 5.398, 26.231], [4.158, 7.212, 23.052], [6.378, 9.447, 20.646], [4.202, 1.984, 20.795], [9.102, 0.149, 25.126], [2.737, 8.901, 24.846], [2.413, 0.149, 26.661], [2.738, 5.4, 24.844], [0.012, 1.896, 24.644], [7.668, 0.147, 26.653], [3.853, 0.149, 25.137], [9.385, 0.172, 22.979], [8.156, 6.934, 21.052], [0.08, 8.802, 22.471], [5.354, 8.956, 22.527], [3.854, 3.651, 25.135], [5.582, 8.465, 18.312], [2.822, 3.733, 21.425], [0.303, 3.501, 15.613], [0.014, 8.894, 24.644], [7.985, 1.897, 24.838], [1.266, 1.898, 26.23], [2.412, 7.148, 26.659], [0.236, 5.372, 22.522], [2.576, 10.264, 19.256], [5.766, 0.412, 11.626], [8.305, 3.024, 18.96], [3.8, 9.924, 16.228], [6.883, 5.262, 20.911], [4.469, 2.343, 18.857], [3.085, 6.785, 19.252], [9.183, 4.711, 13.847], [4.113, 3.523, 22.988], [4.57, 5.99, 13.25], [3.804, 4.039, 19.34], [5.518, 9.833, 14.027], [6.553, 10.199, 16.697], [9.28, 3.416, 14.732], [9.012, 8.871, 21.144], [2.187, 4.893, 17.365], [7.935, 3.436, 15.918], [6.341, 9.9, 18.962], [1.718, 2.019, 21.033], [6.591, 7.018, 17.842], [5.198, 8.204, 11.905], [3.097, 5.28, 13.916], [6.618, 7.321, 22.362], [5.806, 2.928, 17.846], [4.102, 5.463, 21.326], [7.399, 3.595, 17.601], [0.617, 4.046, 17.288], [3.524, 5.503, 18.327], [7.897, 0.254, 19.13], [7.178, 5.16, 17.922], [4.901, 5.996, 17.499], [2.458, 6.304, 14.916], [1.31, 8.473, 17.657], [9.49, 1.44, 18.546], [1.198, 9.297, 19.014], [2.018, 5.096, 12.513], [6.882, 1.944, 21.038], [3.314, 2.026, 17.848], [1.334, -0.029, 22.435], [3.099, 1.224, 14.256], [5.358, -0.016, 15.661], [2.349, 0.017, 15.325]]}, "notes_on_the_results": {"note": "This is one small cell. Its step scatters from cell to cell by 0.6 to 1.2 V, depending on the layer, so only the mean of many is a prediction. A state's shares are as the DFT code divides it among the atoms, and another division would give other shares. In 27 of the 111 cells in the mean, cutting 3 bonds or fewer would part the two films. The other 84 have a mean shift of −0.61 ± 0.08 V."}, "run_times": ["melt and quench of 2 cells with the learned potential PET-MAD, 64 runs (186 atoms): 2,496 to 8,073 s each on 4 vCPUs (AMD EPYC, Intel Xeon).", "r²SCAN relaxation, 127 runs (186 atoms): 136 to 1,476 s each on 16 vCPUs (AMD EPYC, Intel Xeon).", "HSE06 single point, 4 runs (186 atoms): 783 to 1,793 s each on 16 vCPUs (AMD EPYC, Intel Xeon)."]}